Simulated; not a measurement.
{"formula": "K2SrCeF8", "space_group": "I-4m2", "property": "effective masses", "method": {"name": "r²SCAN without spin–orbit coupling or phonons, as the bare bands' conductivity masses, averaged over each edge's carriers at 300 K", "program": "The DFT code and BoltzTraP2 26.3.1"}, "notes": ["A carrier's mass is the harmonic mean over directions.", "The distance to the next band is the least at one k-point, among the states within 0.1 eV of the edge.", "A density-of-states mass gives the effective density of states at 300 K, and can lie under the conductivity mass where a band isn't parabolic.", "Values are capped at 50 mₑ. A heavier mass is only rough, and the interpolation's noise can make it far too light.", "Coordinates of k are in the reciprocal axes of the conventional cell.", "The remaining notes are on the crystal's structure and ground state.", "The gap of a halide in r²SCAN is typically 25 to 35% too narrow, by our tests."], "caution": "Some of these results are doubtful; see the notes after them.", "structure": {"cell": {"a": 5.901, "c": 11.299}, "sites": [["K", "2a", 0, 0, 0], ["K", "2c", 0, 0.5, 0.25], ["Sr", "2b", 0, 0, 0.5], ["Ce", "2d", 0, 0.5, 0.75], ["F", "16j", 0.2148, 0.2692, 0.6324]], "relaxed_in": "r²SCAN", "starting_structure": "a calculated one from the Alexandria database"}, "values": {"electron_mass_mₑ": "over 50", "electron_masses_by_direction_mₑ": {"in the ab plane": "over 50", "along c": "over 50"}, "electron_density_of_states_mass_mₑ": "over 50", "conduction_bottom_at": "zone-boundary point k = (0, 0, 1)", "distance_to_the_next_conduction_band_eV": 0.0, "hole_mass_mₑ": 7.4, "hole_masses_by_direction_mₑ": {"in the ab plane": 10, "along c": 4.7}, "hole_density_of_states_mass_mₑ": 6.0, "effective_density_of_valence_states_at_300_K_per_cm3": 3.7e+20, "valence_top_at": "Γ", "distance_to_the_next_valence_band_eV": 0.03}, "ground_state": {"method": "r²SCAN", "program": "dft", "energy_above_hull_meV_per_atom": 7, "magnetic_order": "none"}, "notes_on_the_results": {"notes": ["Electrons, whose edge lies at the zone-boundary point k = (0, 0, 1): 440 mₑ in the ab plane and 540 along c, with a harmonic mean of 470. Their density-of-states mass, with all bands and valleys, is 80 mₑ. At the edge's own wavevector, the next band lies 0.03 eV higher. Among the states within 0.1 eV of the edge, that vertical distance falls to zero.", "The conduction band may be cerium's 4f, which r²SCAN misplaces."], "on_the_method": {"known_error": "We have no test on bands as narrow as its electrons' and holes', whose masses depend strongly on the functional, and whose real carriers often hop as small polarons."}}, "run_times": {"this_property": ["r²SCAN single point with band energies (12 atoms, 75 k-points, bands at 30 k-points): 12 s on 4 vCPUs (Intel Xeon).", "r²SCAN single point with band energies, 3 runs (12 atoms, 75 k-points): from 12 s (bands at 101 k-points) to 28 s (bands at 320 k-points) on 16 vCPUs (AMD EPYC), summing to 64 s.", "BoltzTraP2, band interpolation and Boltzmann transport (12 atoms, 14 bands, 95 irreducible k-points): 10 s on 4 vCPUs (Intel Xeon).", "Together these used 19 vCPU-minutes."]}}